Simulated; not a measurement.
{"formula": "Cs2TcI6", "space_group": "Fm-3m", "property": "magnetic ground state among collinear orders", "method": {"name": "r²SCAN+rVV10", "program": "dft", "known_error": "On insulators without a U in our tests, it told rightly whether a magnet has a net moment or is an antiferromagnet in 124 of 135, missed measured ordered moments by 0.4 μB on average, and gave an order to 9 of 22 that really have none. Its competing phases and elements may have used any of our builds. Put on one zero, their energies agreed within 0.13 meV per atom in nine of ten, but about one magnetic run in fifty ended in another state."}, "notes": ["The moments are spins alone, and a site's is that within a sphere whose radius is about 0.4 of its atom's shortest bond. That holds only a third to three quarters of a 4d or 5d ion's spin.", "The values with spin–orbit coupling rest on a further run, with no atom moved and the spins started along c. All the others leave it out.", "Without a U, the gap in r²SCAN+rVV10 of a compound with moments on an open d shell can be several times too narrow.", "With spin–orbit coupling a gap in r²SCAN+rVV10 is usually too narrow, so it needn't be nearer the real one than the gap without."], "caution": "Some of these results are doubtful; see the notes after them.", "values": {"magnetic_order": "antiferromagnetic", "kind_of_order_is_decided_in_this_method": true, "net_moment_μB_per_formula_unit": 0.0, "site_moments_μB": {"Tc": [2.37, -2.37]}, "with_spin_orbit": {"sizes_of_spin_moments_μB": {"Tc": 2.35}}, "without_it_on_the_same_k_points": {"sizes_of_spin_moments_μB": {"Tc": 2.37}}, "list_of_orders": [{"order": "the ground state's order (spins opposed in 2/3 of the Tc–Tc pairs at 8.07 Å)", "energy_meV_per_magnetic_atom": -11.9}, {"order": "spins opposed in half of the Tc–Tc pairs at 8.07 Å", "energy_meV_per_magnetic_atom": -9.3}, {"order": "parallel spins", "energy_meV_per_magnetic_atom": 0}, {"order": "no moments", "energy_meV_per_magnetic_atom": 1384}]}, "structure": {"cell": {"a": 11.39}, "sites": [["Cs", "8c", 0.25, 0.25, 0.25], ["Tc", "4a", 0, 0, 0], ["I", "24e", 0.241, 0, 0]], "relaxed_in": "r²SCAN+rVV10", "starting_structure": "a calculated one from the Materials Project"}, "ground_state": {"method": "r²SCAN+rVV10", "program": "dft", "energy_above_hull_meV_per_atom": 0}, "notes_on_the_results": {"notes": ["By their coarse meshes of k-points, the list's energies can be several meV off.", "Spins are opposed in 2/3 of the Tc–Tc pairs at 8.05 Å and in none at 11.39 Å. The spins form alternating (100) layers, 5.7 Å apart. With its spins parallel, the net moment is 3.00 μB per formula unit, which counts the spin outside the spheres too.", "This is the lowest state found from four collinear starts. The list's distances and energies, per Tc, are from rougher runs with fewer k-points, on the structure relaxed from parallel spins. With the two compared states relaxed and with the full k-points, this state lies 12.1 meV per Tc below parallel spins. In the list, the state at +1384 is a metal.", "The ground state's band edges weren't searched for again with spin–orbit coupling, so its gap with that may be too wide."]}}